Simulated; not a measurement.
{"formula": "YAsS", "space_group": "P4/nmm", "property": "orbital make-up of the electronic states", "method": {"name": "r²SCAN, with Löwdin's projections of the states", "program": "our DFT code", "known_error": "In our tests on 61 crystals, our DFT code and VASP agreed within 0.05 eV on a centre and 1 point on a share nine times in ten, but another choice of orbitals often changes a share by 10 to 60% of itself, and typically moves a centre by 0.1 eV, or by 0.3 for an early metal's d and 0.7 for a metal's p."}, "notes": ["Our DFT code projects the states on free atoms' orbitals, made orthogonal by Löwdin's method, and our own script averages over energy, so counts and shares are approximate.", "A shell's centre is the mean energy of the middle 80% of its filled states, over all its element's atoms, and its marks are the means around their 10% and 90% points. Its count includes its share of the bonds, so a formally empty shell has one too.", "Energies are from the Fermi level, and states are counted down to −17 eV. A shell may have gaps between its marks, so its centre is a mean and needn't be a level. Weight in a distant band can pull a mark far out, and the centre too.", "Densities of states are of both spins, and are converged to about 5%, except beside narrow peaks and in dips. Those at the Fermi level are averaged over about 0.1 eV, so beside a steep edge they take in its tail.", "The rest of the states lies in shells that aren't named, such as most elements' outer s, or in no orbital, as between the atoms. Most metals' empty p shells aren't projected on, so their neighbours' counts and shares take in part of that weight.", "The d shell of Y is wide enough to take in part of the neighbours' states, so its weight in the filled states and at the Fermi level can be too high."], "caution": "Some of these results are doubtful; see the notes after them.", "values": {"filled_shells": {"Y 4d": {"electrons_per_atom": 1.9, "centre_eV": null, "lower_mark_eV": null, "upper_mark_eV": -1.1}, "As 4s": {"electrons_per_atom": 1.7, "centre_eV": -10.67, "lower_mark_eV": -13.3, "upper_mark_eV": -5.0}, "As 4p": {"electrons_per_atom": 3.4, "centre_eV": null, "lower_mark_eV": null, "upper_mark_eV": -0.9}, "S 3p": {"electrons_per_atom": 4.7, "centre_eV": -3.08, "lower_mark_eV": -4.7, "upper_mark_eV": -1.5}}, "states_at_the_fermi_level_per_eV_per_atom": 0.066, "mean_states_per_eV_per_atom_in_ranges_from_the_fermi_level": {"−1.5 to 0 eV": 0.35, "−0.3 to 0 eV": 0.046, "0 to 0.3 eV": 0.056, "0 to 1.5 eV": 0.12}, "shares_at_the_fermi_level_percent": {"As 4p": 69, "As 4s": 13, "Y 4d": 10, "S 3p": 4, "the rest": 4}, "states_at_the_fermi_level_per_eV_per_atom_of_its_element": {"Y 4d": 0.02, "As 4s": 0.027, "As 4p": 0.14, "S 3p": 0.008}}, "structure": {"origin_choice": 2, "cell": {"a": 3.815, "c": 8.521}, "sites": [["Y", "2c", 0.25, 0.25, 0.2907], ["As", "2a", 0.75, 0.25, 0], ["S", "2c", 0.25, 0.25, 0.6259]], "relaxed_in": "r²SCAN", "starting_structure": "a calculated one from the Alexandria database"}, "ground_state": {"method": "r²SCAN", "program": "our DFT code", "energy_above_hull_meV_per_atom": 18, "magnetic_order": "none"}, "notes_on_the_results": {"notes": ["Part of Y 4d lies far down, among the s bands, which pull its lower mark down to −12.0 eV, and can pull its centre too, which comes out at −3.88 eV, so neither is given as a value.", "Part of As 4p lies far down, among the s bands, which pull its lower mark down to −7.8 eV, and can pull its centre too, which comes out at −3.10 eV, so neither is given as a value.", "Averaged over about 0.1 eV, the curve that gives the ranges' means has 0.015 at its own Fermi level, so the figures at the Fermi level depend much on how the states are smeared and sampled.", "Within 1.5 eV of the Fermi level the density of states, per eV and atom and averaged over about 0.1 eV, is highest (0.78) at the lower end of that range. Within 1.5 eV of the Fermi level it is lowest (0.015) at the Fermi level.", "The remaining notes are on the crystal's structure and ground state.", "The crystal lies 18 meV per atom above another structure of this formula, one built by analogy with a form of GdAsS, in space group Pnma."]}, "run_times": {"this_property": ["Our DFT code, r²SCAN single point with density of states (6 atoms, 324 k-points, 2,312-point k-mesh for the density of states): 26 s on 4 vCPUs (Intel Xeon)."]}}